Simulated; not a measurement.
{"formula": "MnSbS2Cl", "space_group": "Pnma", "property": "relaxed structure and formation energy", "method": {"name": "r²SCAN+rVV10", "program": "dft", "known_error": "On compounds with a large volume per atom in our tests, it missed measured formation enthalpies by 0.06 eV per atom and volumes by 1.7% on average. Its competing phases and elements may have used any of our builds. Put on one zero, their energies agreed within 0.13 meV per atom in nine of ten, but about one magnetic run in fifty ended in another state."}, "notes": ["The values with spin–orbit coupling rest on a further run, with no atom moved and the spins started along c. All the others leave it out.", "The hull is built from a list of measured and predicted phases of these elements, in the same method. Most of those were relaxed by a learned potential and then loosely by DFT, which in a few left the potential's cell as it was.", "In our tests the cohesive energies of 22 transition metals missed by 0.4 eV per atom on average, and a compound carries its elements' errors in proportion.", "A label such as S1 counts that element's sites, in the structure's order.", "Our list of phases has no other structure of this formula, so none was compared.", "Its gap is called direct or indirect in the zone of the magnetic cell, which is twice as large as the crystal's primitive cell and folds its bands.", "Without a U, the gap in r²SCAN+rVV10 of a compound with moments on an open d shell can be several times too narrow.", "r²SCAN+rVV10 can choose the wrong magnetic order, or give one to a crystal that really has none."], "structure": {"cell": {"a": 9.403, "b": 3.805, "c": 12.167}, "sites": [["Mn", "4c", 0.0004, 0.25, 0.2352], ["Sb", "4c", 0.3089, 0.25, 0.9638], ["S", "4c", 0.0522, 0.25, 0.6152], ["S", "4c", 0.2442, 0.25, 0.3227], ["Cl", "4c", 0.439, 0.25, 0.6124]], "relaxed_in": "r²SCAN+rVV10", "before_relaxation": {"source": "a calculated one from the Materials Project", "space_group": "Pnma", "cell": {"a": 9.572, "b": 3.822, "c": 12.367}, "sites": [["Mn", "4c", 0.0038, 0.25, 0.2362], ["Sb", "4c", 0.3113, 0.25, 0.9634], ["S", "4c", 0.0505, 0.25, 0.6177], ["S", "4c", 0.2462, 0.25, 0.3245], ["Cl", "4c", 0.4358, 0.25, 0.6142]]}}, "values": {"formation_energy_eV_per_atom": -0.91, "energy_above_hull_meV_per_atom": 0, "cohesive_energy_eV_per_atom": 3.65, "band_gap_eV": 1.82, "gap_is_direct": false, "least_direct_gap_eV": 1.93, "density_g_per_cm3": 4.22, "volume_Å3_per_atom": 21.77, "magnetic_order": "antiferromagnetic", "kind_of_order_is_decided_in_this_method": true, "net_moment_μB_per_formula_unit": 0.0, "formation_energy_with_spin_orbit_eV_per_atom": -0.904, "band_gap_with_spin_orbit_eV": 1.72, "dimensions_of_bonding": 3, "is_polar": false, "nearest_neighbours_Å": {"Sb–S": 2.48, "Mn–Cl": 2.49, "Mn–S": 2.51}, "neighbours": {"Mn": "2 Cl at 2.49 Å and 4 S (1 at 2.51, 1 at 2.53 and 2 at 2.68 Å) [MnCl₂S₄ octahedron, angles 83 to 100°]", "Sb": "5 S (1 at 2.48, 2 at 2.61 and 2 at 2.95 Å)", "S1": "3 Sb (1 at 2.48 and 2 at 2.95 Å) and 2 Mn at 2.68 Å", "S2": "2 Mn at 2.51 and 2.53 Å and 2 Sb at 2.61 Å", "Cl": "2 Mn at 2.49 Å (100° apart)"}, "shortest_distances_of_other_pairs_Å": {"Mn–Mn": 3.81, "Sb–Sb": 3.81, "Mn–Sb": 3.82}, "lowest_mixture_of_other_formulas": [{"formula": "Sb2S3", "space_group": "Pnma", "share_of_atoms": 0.5, "formation_energy_eV_per_atom": -0.319, "structure_is_from": "the Materials Project"}, {"formula": "MnCl2", "space_group": "R-3m", "share_of_atoms": 0.3, "formation_energy_eV_per_atom": -1.669, "structure_is_from": "the Materials Project"}, {"formula": "MnS", "space_group": "F-43m", "share_of_atoms": 0.2, "formation_energy_eV_per_atom": -1.103, "structure_is_from": "the Materials Project"}], "energy_above_that_mixture_meV_per_atom": -29}, "measured": ["The measured magnetic order is antiferromagnetic, at 1.5 K, by neutron diffraction (Doussier et al., Journal of Solid State Chemistry, 2005).", "The measured Néel temperature is 35 K, by heat capacity (Doussier et al., Journal of Solid State Chemistry, 2005).", "A real order can be non-collinear, or repeat over a longer distance than any of the few arrangements that are calculated."], "notes_on_the_results": {"notes": ["DFT reaches this structure both by itself and after a learned potential has taken the relaxation's first steps. No distortion of lower symmetry was looked for, except any that an order of spins or orbitals brings, so the crystal may be unstable against one.", "Through its 4 S and 2 Cl, Mn shares edges with 2 Mn and 3 Sb, and corners with 2 Mn (Mn–S–Mn 139°) and 4 Sb. Through its 5 S, Sb shares edges with 3 Mn and 4 Sb, and corners with 4 Mn.", "The strongest bonds, judged by their lengths, form a three-dimensional network, which would be layers without the Sb–S bonds of 2.95 Å or more.", "The formation energy is relative to antiferromagnetic δ-Mn (lower in r²SCAN+rVV10 than its usual form), rhombohedral Sb, orthorhombic S₈ and Cl₂ molecules.", "The MnS in the mixture lies 13 meV per atom below its usual form, which is in space group Fm-3m (COD 9008675).", "The relaxed crystal is itself among the listed phases, one from the Materials Project, and the Materials Project or the COD lists a sample in its space group."]}, "run_times": {"relaxation_and_ground_state": ["r²SCAN+rVV10 single point, 7 runs (20 atoms, spin-polarised): from 20 s to 26 s (both of those: 20 k-points, light settings) on 4 vCPUs (AMD EPYC), summing to 2.6 min.", "r²SCAN+rVV10 single point, 9 runs (spin-polarised, light settings): from 9 s (20 atoms, 20 k-points) to 19 s (40 atoms, 10 k-points) on 16 vCPUs (AMD EPYC), summing to 1.8 min.", "r²SCAN+rVV10 relaxation, 6 runs (spin-polarised): from 20 s (20 atoms, 12 k-points, 6 steps) to 57 s (20 atoms, 108 k-points, 7 steps) on 16 vCPUs (AMD EPYC), summing to 3.1 min.", "r²SCAN+rVV10 single point with band energies, 3 runs (40 atoms, spin-polarised): from 22 s (8 k-points, bands at 11 k-points) to 95 s (54 k-points, bands at 56 k-points) on 16 vCPUs (AMD EPYC), summing to 3.1 min.", "r²SCAN+rVV10+SOC single point with band energies (40 atoms, 8 k-points, bands at 11 k-points): 13 min on 16 vCPUs (AMD EPYC).", "Together these used 5.8 vCPU-hours."]}}